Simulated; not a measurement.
{"formula": "BaPdAl4", "space_group": "Pmma", "property": "plasma frequency and Fermi velocity", "method": {"name": "r²SCAN", "program": "The DFT code and BoltzTraP2 26.3.1", "known_error": "In our tests on 28 metals, its plasma frequencies missed the measured ones by 13% in the median and were mostly too high, most of all in the magnets Fe and FeSn, at 1.7 and 2.6 times the measured."}, "notes": ["BoltzTraP2 interpolated the bands from 935 irreducible k-points. The sums over the Fermi surface are at 300 K, without spin–orbit coupling. The plasma frequency is Drude's, unscreened. All electrons are taken to have one mean free path λ, which isn't calculated. Correlations that make electrons heavier are left out."], "values": {"plasma_frequency_eV": 3.34, "rms_fermi_velocity_1e5_m_per_s": 5.95, "resistivity_times_mean_free_path_1e-16_ohm_m2": 27.1, "lowest_plasma_frequency_eV": 2.92, "highest_plasma_frequency_eV": 3.69, "resistivity_times_mean_free_path_along_best_axis_1e-16_ohm_m2": 21.0, "resistivity_times_mean_free_path_along_worst_axis_1e-16_ohm_m2": 34.0}, "structure": {"cell": {"a": 7.872, "b": 4.168, "c": 8.038}, "sites": [["Ba", "2e", 0.25, 0, 0.4093], ["Pd", "2e", 0.25, 0, 0.8321], ["Al", "2a", 0, 0, 0], ["Al", "2f", 0.25, 0.5, 0.0592], ["Al", "4j", 0.0641, 0.5, 0.7572]], "relaxed_in": "r²SCAN", "starting_structure": "a calculated one from the Alexandria database"}, "ground_state": {"method": "r²SCAN", "program": "dft", "energy_above_hull_meV_per_atom": 32, "magnetic_order": "none"}, "notes_on_the_results": {"notes": ["The plasma frequency is 3.69 eV along c, 3.37 along b and 2.92 along a, with a root mean square of 3.34. On their own k-mesh, these sums have 0.27 states per eV and atom at the Fermi level.", "The resistivity times λ is 21.0 × 10⁻¹⁶ Ω m² along c, 29.9 along b and 34.0 along a, with a harmonic mean of 27.1."]}, "run_times": {"this_property": ["r²SCAN single point with band energies, 7 runs (12 atoms, 200 k-points): from 8 s (bands at 61 k-points) to 23 s (bands at 935 k-points) on 16 vCPUs (AMD EPYC), summing to 89 s.", "BoltzTraP2, band interpolation and Boltzmann transport, 4 runs (12 atoms): from 3 s (5 bands, 61 irreducible k-points) to 7 s (6 bands, 935 irreducible k-points) on 4 vCPUs (AMD EPYC), summing to 19 s.", "Together these used 25 vCPU-minutes."]}}